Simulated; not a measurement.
{"step": "CNH* → NH* + C*", "face": "TiSi(210)", "about": "Part of a network of reactions for the thermal atomic layer deposition of TiSi on itself. The slab was cut from the crystal at rev-vdW-DF2's lattice (a = 6.520, b = 3.632, c = 4.994 Å), and is 8.2 Å thick, with its lowest 56% of atoms held and Si outermost. In rev-vdW-DF2 it had the lowest surface energy of 38 endings of 9 low-index faces that aren't polar, each in its smallest cell, at chemical potentials midway between those of the film's equilibria with its two neighbouring solids. In rev-vdW-DF2's tests of this slab with Cl, CO and an adatom, a finer k-mesh than the energies' moved an energy of adsorption by up to 0.005 eV (0.3%), a wider cell (where the site was the same) by 0.006 eV (0.4%), and more held layers by 0.03 eV (1.6%), where the percentages are of those energies' mean size.", "method": "Plane-wave PAW DFT in our DFT code. rev-vdW-DF2 made the structures and vibrations, from starts that learned potentials proposed, and r²SCAN+rVV10, optB88-vdW and RPBE are single points on those structures. optB88-vdW is close kin to rev-vdW-DF2, so their agreement shows little, and RPBE has no dispersion, so it binds large fragments too weakly. A star marks what is adsorbed. Each fragment is alone in its cell on a clean face, where a film that grows is crowded and rough. Energies are electronic, with no zero-point energy unless they say so. The slab is Ti32Si32, with its lowest 36 atoms held, in a cell of 0.97 nm² by 22.5 Å, with a dipole correction. Its k-mesh is 2×2 shifted for structures and 3×3 shifted for energies, which are extrapolated from a Gaussian smearing of 0.2 eV. Each energy had a search for lower electronic states. rev-vdW-DF2's also tested for a magnet, and the other methods have spin only where it found one. Wavenumbers are with the slab held still, so by the reduced mass the stretch of a bond to one of its atoms is too low, by up to about half where that atom is much the lighter. Reactants and products are each at their lowest found, and apart, from runs that aren't among those timed here. Atoms count as bonded within 1.22 times the sum of their covalent radii plus 0.1 Å, and hollows of different stacking aren't told apart.", "search": "The learned potential PET-MAD began 18 scans and 40 guesses with the bonds half made, and refined the lowest, which it also tried at 24 other places. Another learned potential climbed from 32 copies of the lowest tops. DFT tried 2 of the lowest paths, and a lower one may exist. Moves between sites and conformers are taken to be faster than the step. One calculator jumped between all these structures, which is the likely cause of any warning on its trajectory's energy.", "known_errors": ["Against 15 barriers of small molecules on Ru, Rh, Ir and NiAl, derived from measurements (three are those of functionals that match molecular beams, one of them RPBE), the mean absolute error was 0.41 eV (46% of the mean size) in rev-vdW-DF2, 0.50 (55%) in r²SCAN+rVV10, 0.35 (39%) in optB88-vdW and 0.16 (18%) in RPBE. On average rev-vdW-DF2 put the 7 from the gas 0.56 eV (77%) too low, the 5 splittings on the surface 0.29 eV (31%) too low and the 3 recombinations 0.28 eV (22%) too high. In rev-vdW-DF2, 29 differences between them of over 0.2 eV (0.87 on average) were 58% off, and 86% had the right sign. So rev-vdW-DF2 missed our pass mark (0.2 eV and 25%, with differences under 50% off and 85% right in sign). RPBE met it. Trends between faces are barely tested. No measured case had a halogen, a precursor or a large ligand, or was on Mo or a silicide.", "A random 162 steps were searched again on PET-MAD alone, about three times as hard and from another seed. In rev-vdW-DF2 its top was over 0.1 eV lower (about 14% of a typical barrier) in 24, and that much higher in 11. Only 10 of the lower ones were converged saddles that lead to the products, and those were at most 0.5 eV lower.", "As a test of the program alone, VASP made r²SCAN+rVV10 single points on the same structures for 1099 steps of smaller fragments without spin. Its barriers differed from our DFT code's by a mean 0.004 eV (0.6% of their mean size), and by at most 0.03."], "outcome": "The top is a saddle that was converged on DFT's forces, with a negative curvature along its mode. DFT relaxations from its two sides gave the structures before and after it. Those could stop at 0.05 eV/Å, so either may be a shelf and no true minimum.", "top_above_the_reactants_eV": {"rev-vdW-DF2": 1.24, "r²SCAN+rVV10": 1.22, "optB88-vdW": 1.23, "RPBE": 1.27, "range": "0.05 eV, 4% of their mean size (0.02 eV without RPBE)"}, "reaction_energy_eV": {"rev-vdW-DF2": -0.5, "r²SCAN+rVV10": -0.55, "optB88-vdW": -0.61, "RPBE": -0.36, "range": "0.25 eV, 50% of their mean size (0.11 eV without RPBE)", "signs": "agree"}, "rates": {"about": "By transition-state theory, at kT/h over the highest in free energy of the top and the two sides, with no tunnelling, diffusion or count of equivalent paths. Where two fragments meet, a constant is per site, and is to be multiplied by both coverages. The adsorbate's atoms vibrate harmonically on a rigid slab, with imaginary modes and those under 50 cm⁻¹ raised to that, which understates the entropy of what is loosely bound.", "°C": [200, 300, 400], "forward": {"rev-vdW-DF2_zero_point_change_to_the_top_eV": -0.06, "rev-vdW-DF2_prefactor_over_the_top_at_300_°C_per_s": "7.2e+12", "log10_rate_constant_per_s": {"rev-vdW-DF2": [0.2, 2.5, 4.1], "r²SCAN+rVV10": [0.5, 2.7, 4.3], "optB88-vdW": [0.4, 2.6, 4.2], "RPBE": [-0.1, 2.2, 3.9], "range": [0.6, 0.5, 0.4], "range_without_RPBE": [0.3, 0.2, 0.2]}}, "backward": {"rev-vdW-DF2_zero_point_change_to_the_top_eV": -0.02, "rev-vdW-DF2_prefactor_over_the_top_at_300_°C_per_s": "6.9e+12", "log10_rate_constant_per_s": {"rev-vdW-DF2": [-5.5, -2.3, 0.0], "r²SCAN+rVV10": [-5.7, -2.5, -0.2], "optB88-vdW": [-6.6, -3.1, -0.7], "RPBE": [-4.3, -1.3, 0.8], "range": [2.3, 1.8, 1.5], "range_without_RPBE": [1.1, 0.8, 0.7]}}}, "in_rev-vdW-DF2": {"apart": {"CNH*": "C to 1 Si and 2 Ti; N to 2 Ti", "C*": "C to 1 Si and 4 Ti", "NH*": "N to 1 Si and 2 Ti"}, "along_the_path": {"before": {"eV_against_the_top_on_the_structures_mesh": -0.65, "parting_C1–N2_Å": 1.4, "bonded": "C to 1 Si and 2 Ti; N to 2 Ti"}, "top": {"eV_against_the_top_on_the_structures_mesh": 0.0, "parting_C1–N2_Å": 1.86, "bonded": "C to 1 Si and 2 Ti; N to 1 Si and 2 Ti"}, "after": {"eV_against_the_top_on_the_structures_mesh": -1.15, "parting_C1–N2_Å": 2.68, "bonded": "C to 2 Si and 2 Ti; N to 1 Si and 2 Ti"}}, "at_the_top": {"bonds_to_the_slab_Å": {"C1–Ti(s)": [1.98, 2.05], "C1–Si(s)": [2.01], "N2–Si(s)": [1.8], "N2–Ti(s)": [2.1, 2.32]}, "own_bonds_Å": {"C1–N2": 1.86, "N2–H3": 1.02}, "bader_charge_e": -2.14, "bader_charges_e": {"C1": -1.08, "N2": -1.47, "H3": 0.41}, "work_function_eV": {"clean": 4.59, "with_it": 4.41}, "d_band_centre_of_the_bonded_atoms_when_clean_eV": 1.03, "largest_move_of_a_slab_atom_Å": 0.34, "wavenumbers_cm-1": "475i 292 356 459 542 560 754 847 3402", "structure_Å": "C1 0.00 0.00 0.70; N2 1.62 0.89 0.90; H3 1.71 0.78 1.92; Ti(s) 1.19 -0.72 -0.71; Ti(s) -1.68 0.54 -0.35; Si(s) 0.39 1.85 0.00; Ti(s) 3.13 1.60 -0.38"}}, "notes_on_the_results": {"doubts": ["C* moves an atom of the slab by 1.02 Å, so it doesn't simply lie on the face as that was cut."]}, "run_times": ["a search for a fragment's poses with the learned potential PET-MAD (67 atoms): 140 s on 16 vCPUs (AMD EPYC).", "a search for a step's saddles with the learned potential PET-MAD (67 atoms): 520 s on 16 vCPUs (Intel Xeon).", "rev-vdW-DF2 search for a saddle and its ends in our DFT code, with the learned potential PET-MAD choosing the steps (67 atoms): 617 s on 16 vCPUs (Intel Xeon).", "rev-vdW-DF2 relaxation of a slab in our DFT code (64 atoms): 52 s on 16 vCPUs (Intel Xeon).", "rev-vdW-DF2 single point on a slab in our DFT code, with a search for lower electronic states, 3 runs (64 to 67 atoms): 15 to 281 s each on 16 vCPUs (AMD EPYC, Intel Xeon).", "r²SCAN+rVV10 single point on a slab in our DFT code, with a search for lower electronic states, 2 runs (64 to 67 atoms): 85 to 273 s each on 16 vCPUs (AMD EPYC, Intel Xeon).", "optB88-vdW single point on a slab in our DFT code, with a search for lower electronic states, 2 runs (64 to 67 atoms): 36 to 37 s each on 16 vCPUs (Intel Xeon).", "RPBE single point on a slab in our DFT code, with a search for lower electronic states, 2 runs (64 to 67 atoms): 40 to 58 s each on 16 vCPUs (Intel Xeon).", "searches for saddles and their ends with a learned potential, and not DFT (67 atoms): 19 s on one shared H100.", "rev-vdW-DF2 force constants of an adsorbate by finite differences in our DFT code (67 atoms): 167 s on 16 vCPUs (AMD EPYC)."]}